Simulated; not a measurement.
{"formula": "Tl2BaThI8", "space_group": "P2/m", "property": "electric field gradients and quadrupole couplings", "method": {"name": "r²SCAN+rVV10", "program": "dft", "known_error": "In our tests on 74 crystals, 83 quadrupole couplings of various elements lay typically 10% from the measured ones, and within 25% four times in five, though small ones can be far off."}, "notes": ["The gradients are for atoms at rest. Vzz is the tensor's principal value of largest size. A coupling is the size of eQVzz/h, for the isotope's tabulated quadrupole moment Q (Stone, IAEA, INDC(NDS)-0833, 2021). A site's number counts its element's sites in the structure's order.", "Spin–orbit coupling is left out, which can move the gradients at and beside Tl, Th and I. In our tests it moved some heavy elements' by next to nothing, and Bi's in Bi₂Se₃ by over half.", "We haven't compared a gradient at Tl and Th with measurement, so the known error doesn't cover it.", "The remaining notes are on the crystal's structure and ground state.", "Without spin–orbit coupling, the gap in r²SCAN+rVV10 of a halide of Tl or Pb is typically about 10% too narrow.", "With spin–orbit coupling a gap in r²SCAN+rVV10 is usually too narrow, so it needn't be nearer the real one than the gap without."], "caution": "Some of these results are doubtful; see the notes after them.", "structure": {"cell": {"a": 7.604, "b": 9.837, "c": 7.871, "beta": 91.39}, "sites": [["Tl", "2i", 0, 0.2492, 0], ["Ba", "1g", 0.5, 0, 0.5], ["Th", "1h", 0.5, 0.5, 0.5], ["I", "2m", 0.255, 0, 0.1401], ["I", "2n", 0.294, 0.5, 0.1657], ["I", "4o", 0.2512, 0.2767, 0.6329]], "relaxed_in": "r²SCAN+rVV10", "starting_structure": "a calculated one from the Alexandria database"}, "values": {"sites": {"Tl": {"Vzz_1e21_V_per_m2": 11.0, "asymmetry": 0.27}, "Ba": {"Vzz_1e21_V_per_m2": -7.53, "asymmetry": 0.86, "isotope": "137Ba", "quadrupole_coupling_size_MHz": 43.0, "highest_NQR_line_MHz": 24.0}, "Th": {"Vzz_1e21_V_per_m2": -12.0, "asymmetry": 0.08, "isotope": "229Th", "quadrupole_coupling_size_MHz": 900, "highest_NQR_line_MHz": 270}, "I1": {"Vzz_1e21_V_per_m2": -11.4, "asymmetry": 0.26, "Vzz_axis": "at 81° to its shortest bond (to Tl)", "isotope": "127I", "quadrupole_coupling_size_MHz": 189, "highest_NQR_line_MHz": 55.9}, "I2": {"Vzz_1e21_V_per_m2": 12.5, "asymmetry": 0.54, "Vzz_axis": "towards a neighbouring Th", "isotope": "127I", "quadrupole_coupling_size_MHz": 208, "highest_NQR_line_MHz": 59.3}, "I3": {"Vzz_1e21_V_per_m2": -15.0, "asymmetry": 0.75, "Vzz_axis": "at 85° to its shortest bond (to Th)", "isotope": "127I", "quadrupole_coupling_size_MHz": 250, "highest_NQR_line_MHz": 68.9}}}, "ground_state": {"method": "r²SCAN+rVV10", "program": "dft", "energy_above_hull_meV_per_atom": 94, "magnetic_order": "none"}, "notes_on_the_results": {"notes": ["By Löwdin's projections, I1's p orbital along the axis of Vzz holds 1.88 electrons, and the two across it 1.74 each on average; I2's p orbital along the axis of Vzz holds 1.65 electrons, and the two across it 1.80 each on average; I3's p orbital along the axis of Vzz holds 1.84 electrons, and the two across it 1.71 each on average. These counts move charge from anions to cations, so they compare only between sites with like neighbours, and to about 0.03 electron. In our tests an imbalance of under 0.2 electron followed the gradient poorly.", "Where the asymmetry is near 1, Vzz's sign and axis say little."]}, "run_times": {"this_property": ["r²SCAN+rVV10 single point with electric field gradients (12 atoms, 72 k-points): 29 s on 16 vCPUs (Intel Xeon).", "r²SCAN+rVV10 single point (12 atoms, 72 k-points): 12 s on 16 vCPUs (AMD EPYC).", "Together these used 11 vCPU-minutes."]}}